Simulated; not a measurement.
{"material": "Cmcm HfSi₂(001) on Pnma IrSi(011)", "family": "joints between two conductors", "design": {"substrate": "IrSi", "film": "HfSi2", "fit": 1}, "method": "One abrupt interface between two stoichiometric slabs in vacuum, at 0 K, with the film strained to the substrate. Indices are on the axes of each space group's standard setting. Each crystal was relaxed beforehand in r²SCAN+rVV10 in VASP. The learned potential PET-MAD ranked its faces and endings, and with D3 chose the arrangement, and but for magnetic metals and some other magnets set the film's thinning and inner displacements and each slab's far face, which DFT holds as they are. r²SCAN+rVV10 in our DFT code (PAW, 480 eV, dipole correction) relaxed up to 6 Å on each side of the interface, and the same atoms of each slab alone, for up to three pairs of endings. The values are those of the pair with the highest work of separation less the cost of its two cuts, which is the potential's less what the bare slabs gain in DFT.", "check_against_measurements": {"summary": "The works were compared with published values for 30 pairs. The 6 pairs of solid elements, whose values rest on estimated surface energies, were 0.27 J/m² off (root mean square), but the 24 of a metal on a carbide, nitride or boride, mostly measured as liquid drops and then raised by 28% (the median by which the solid metals' calculated surface energies exceed their liquids' measured surface tensions), were 1.3 J/m² too high on average, and their differences hardly beat predicting none (1.15 against 1.26 J/m²). The work functions of 41 faces, nearly all of elements, were 0.31 eV off, and 0.11 eV too low on average. Works between other compounds, and the distance, are unchecked. About a fifth of the library was added after this comparison: most of its magnets, ordered alloys and semimetals, every crystal of over 24 atoms, and those with Pr, Nd or a noble gas.", "properties": {"work of separation": {"bar": "missed, with an error in a change of 1.18 J/m², against a bar of 0.45 and 1.44 for predicting no change", "least_change_taken_as_resolved": "1.45 J/m²"}, "contact potential": {"bar": "missed, with an error in a change of 0.41 eV, against a bar of 0.30 and 0.82 for predicting no change", "least_change_taken_as_resolved": "0.45 eV"}}}, "warnings": ["Nothing tests whether the two crystals would react, or whether this interface could be grown. Other faces, endings or oxygen contents can give very different values."], "caution": "Some of these results are doubtful; see the notes after them.", "substrate": {"formula": "IrSi", "space_group": "Pnma", "lattice_lengths_A": [5.529, 3.248, 6.244], "face": "(011)", "cells_in_the_ending": 1, "outer_planes_before_relaxing": "Si₂, Ir₄ at 0.9 Å, Si₂ at 1.8 Å, Si₂ at 2.9 Å", "bare_work_function_eV": 4.9}, "film": {"formula": "HfSi2", "space_group": "Cmcm", "lattice_lengths_A": [3.649, 14.542, 3.638], "face": "(001)", "cells_in_the_ending": 1, "outer_planes_before_relaxing": "HfSi₂, HfSi₂ at 1.8 Å", "note": "The lattice lengths are the unstrained crystal's, and the bare levels the strained film's.", "bare_work_function_eV": 4.37}, "fit": "3 cells of HfSi₂(001) on 2 of IrSi(011), with [310] along [11-1], in 77.8 Å² and 127 atoms; the film is strained by +1.0% and −3.2% in the plane and +0.6% along its normal", "values": {"work_of_separation_J_per_m2": 2.78, "shortest_distance_across_A": 2.33, "contact_potential_eV": -0.53}, "standard_errors": {}, "definitions": {"work_of_separation_J_per_m2": "The energy to part the interface into two relaxed slabs, with the film still strained.", "shortest_distance_across_A": "The shortest distance between an atom of the substrate and one of the film.", "contact_potential_eV": "The film's work function less the substrate's, on the bare faces that join."}, "search": ["the learned potential PET-MAD, with D3's dispersion, relaxed 32 placings, and has a work of separation of 3.22 J/m² for this one", "IrSi ends, before relaxing and in one cell of its face, in Si₂, Ir₄ at 0.9 Å, Si₂ at 1.8 Å, Si₂ at 2.9 Å", "HfSi₂ ends, before relaxing and in one cell of its face, in HfSi₂, HfSi₂ at 1.8 Å"], "other_endings": [], "bonding": "shortest distance across 2.33 Å (Si–Ir, the film's atom first); contacts within 1.17 times their covalent radii and 0.7 Å of both atoms' shortest: Si–Ir 11.6 per nm² at 2.33–2.82 Å, Si–Si 5.1 per nm² at 2.34–2.54 Å, Hf–Si 5.1 per nm² at 2.63–3.28 Å, Hf–Ir 3.9 per nm² at 2.88–3.02 Å", "structure": {"cell_A": [[5.529, 7.038, 0.0], [-5.529, 7.038, 0.0], [0.0, 0.0, 36.0]], "symbols": "Si Si Ir Ir Ir Ir Si Si Si Si Ir Ir Ir Ir Si Si Si Si Ir Ir Ir Ir Si Si Si Si Ir Ir Ir Ir Si Si Si Si Ir Ir Ir Ir Si Si Si Si Ir Ir Ir Ir Si Si Si Si Ir Ir Ir Ir Si Si Si Si Ir Ir Ir Ir Si Si Hf Si Si Hf Si Si Hf Si Si Hf Si Si Hf Si Si Hf Si Si Hf Si Si Hf Si Si Hf Si Si Hf Si Si Hf Si Si Hf Si Si Hf Si Si Hf Si Si Hf Si Si Hf Si Si Hf Si Si Hf Si Si Hf Si Si Hf Si Si Hf Si Si", "substrate_atoms": 64, "positions_from_the_learned_potential_A": [[-3.74, 8.05, 6.56], [0.97, 4.54, 6.56], [-2.74, 10.1, 7.19], [-0.02, 13.62, 7.19], [2.69, 6.02, 7.41], [0.07, 2.5, 7.4], [-1.72, 8.07, 8.06], [-1.05, 11.59, 8.07], [1.73, 2.49, 9.21], [1.03, 6.01, 9.21], [2.76, 4.5, 10.01], [0.0, 8.02, 10.01], [-2.75, 7.54, 10.19], [-0.02, 4.02, 10.2], [-1.78, 9.55, 11.02], [4.54, 6.04, 11.02], [1.75, 4.14, 12.09], [-4.53, 7.62, 12.09], [2.76, 6.12, 13.02], [0.0, 9.67, 12.86], [-2.79, 9.09, 13.12], [-0.01, 5.65, 13.21], [-1.78, 11.02, 13.85], [-1.02, 7.7, 13.92], [1.57, 5.8, 15.07], [1.03, 2.36, 15.04], [-2.78, 7.84, 15.85], [0.08, 11.45, 16.25], [2.86, 3.79, 16.15], [0.02, 0.32, 16.17], [3.9, 5.84, 15.4], [-0.67, 9.36, 17.06], [1.79, 8.05, 6.56], [0.97, 11.57, 6.56], [2.78, 10.1, 7.19], [-0.02, 6.58, 7.19], [-2.84, 6.02, 7.41], [0.07, 9.53, 7.4], [3.81, 8.07, 8.06], [-1.05, 4.55, 8.07], [1.73, 9.53, 9.21], [-4.5, 6.01, 9.21], [-2.77, 4.5, 10.01], [0.0, 0.98, 10.01], [2.78, 7.54, 10.19], [-0.02, 11.06, 10.2], [-1.78, 2.51, 11.02], [-0.99, 6.04, 11.02], [1.74, 11.15, 12.1], [1.04, 7.61, 12.1], [-2.81, 6.13, 12.91], [0.01, 2.66, 12.87], [2.76, 9.19, 13.21], [-0.06, 12.72, 13.35], [-1.73, 4.17, 13.94], [4.58, 7.84, 13.93], [-3.78, 5.8, 15.05], [0.98, 9.43, 15.02], [2.75, 7.88, 15.91], [0.04, 4.34, 16.1], [-2.78, 3.8, 16.07], [0.03, 7.38, 16.05], [-1.74, 5.87, 16.59], [-1.08, 2.34, 16.8], [-0.11, 6.08, 29.23], [-0.11, 1.07, 29.44], [1.73, 4.03, 29.2], [-3.8, 8.96, 27.5], [1.73, 6.78, 27.48], [-0.11, 4.0, 27.51], [-0.11, 6.05, 25.63], [-0.11, 1.27, 25.64], [1.73, 4.0, 25.62], [-3.8, 8.98, 23.82], [1.73, 6.75, 23.82], [-0.12, 4.0, 23.82], [-0.12, 6.08, 21.98], [-0.14, 1.21, 22.0], [1.71, 4.03, 22.03], [-3.84, 8.99, 20.28], [1.79, 6.81, 20.14], [-0.12, 3.98, 20.23], [-0.11, 6.05, 18.61], [0.01, 1.1, 18.43], [1.62, 4.06, 18.28], [3.57, 6.08, 29.23], [-1.95, 8.11, 29.44], [-0.11, 11.06, 29.2], [-0.11, 8.96, 27.5], [-0.11, 13.81, 27.48], [-1.96, 11.04, 27.51], [3.57, 6.05, 25.63], [-1.96, 8.31, 25.64], [-0.11, 11.03, 25.62], [-0.12, 8.98, 23.82], [-0.12, 13.79, 23.82], [-1.96, 11.04, 23.82], [3.57, 6.05, 22.02], [-1.94, 8.3, 21.99], [-0.13, 11.03, 21.96], [-0.11, 8.98, 20.12], [-0.11, 13.65, 20.18], [-2.01, 11.07, 20.16], [3.59, 6.06, 18.29], [-2.81, 8.93, 17.93], [-0.08, 11.17, 18.61], [-3.8, 6.08, 29.23], [1.73, 8.11, 29.44], [-1.95, 4.03, 29.2], [3.57, 8.96, 27.5], [-1.96, 6.78, 27.48], [1.73, 11.04, 27.51], [-3.8, 6.05, 25.63], [1.73, 8.31, 25.64], [-1.96, 4.0, 25.62], [3.57, 8.98, 23.82], [-1.96, 6.75, 23.82], [1.73, 11.04, 23.82], [-3.78, 6.06, 22.0], [1.73, 8.31, 21.98], [-1.94, 4.0, 22.01], [3.6, 8.94, 20.17], [-2.0, 6.93, 20.1], [1.78, 11.03, 20.17], [-3.78, 6.09, 18.31], [1.68, 8.09, 18.09], [-1.97, 4.04, 18.45]], "relaxed_positions_A": [[-3.74, 8.05, 6.56], [0.97, 4.54, 6.56], [-2.74, 10.1, 7.19], [-0.02, 13.62, 7.19], [2.69, 6.02, 7.41], [0.07, 2.5, 7.4], [-1.72, 8.07, 8.06], [-1.05, 11.59, 8.07], [1.73, 2.49, 9.21], [1.03, 6.01, 9.21], [2.76, 4.5, 10.01], [0.0, 8.02, 10.01], [-2.75, 7.54, 10.19], [-0.02, 4.02, 10.2], [-1.78, 9.55, 11.02], [4.54, 6.04, 11.02], [1.78, 4.07, 12.09], [-4.54, 7.55, 12.07], [2.78, 6.06, 13.07], [-0.01, 9.57, 12.8], [-2.79, 9.02, 13.1], [-0.01, 5.57, 13.2], [-1.74, 10.95, 13.87], [-1.05, 7.62, 13.89], [1.56, 5.77, 15.1], [1.02, 2.35, 15.03], [-2.81, 7.86, 15.87], [0.05, 11.4, 16.14], [2.84, 3.76, 16.18], [-0.01, 0.31, 16.18], [3.88, 5.83, 15.41], [-0.77, 9.34, 16.99], [1.79, 8.05, 6.56], [0.97, 11.57, 6.56], [2.78, 10.1, 7.19], [-0.02, 6.58, 7.19], [-2.84, 6.02, 7.41], [0.07, 9.53, 7.4], [3.81, 8.07, 8.06], [-1.05, 4.55, 8.07], [1.73, 9.53, 9.21], [-4.5, 6.01, 9.21], [-2.77, 4.5, 10.01], [0.0, 0.98, 10.01], [2.78, 7.54, 10.19], [-0.02, 11.06, 10.2], [-1.78, 2.51, 11.02], [-0.99, 6.04, 11.02], [1.75, 11.06, 12.08], [1.05, 7.51, 12.09], [-2.79, 6.04, 12.86], [0.01, 2.61, 12.85], [2.76, 9.09, 13.18], [-0.04, 12.63, 13.24], [-1.75, 4.09, 13.92], [4.62, 7.76, 13.92], [-3.81, 5.82, 15.02], [0.97, 9.41, 14.99], [2.71, 7.87, 15.92], [0.02, 4.31, 16.14], [-2.8, 3.81, 16.06], [-0.0, 7.37, 16.01], [-1.76, 5.87, 16.55], [-1.12, 2.33, 16.78], [-0.1, 6.06, 29.25], [-0.1, 1.05, 29.47], [1.74, 4.01, 29.22], [-3.79, 8.94, 27.53], [1.74, 6.76, 27.5], [-0.1, 3.98, 27.54], [-0.1, 6.03, 25.65], [-0.1, 1.25, 25.67], [1.74, 3.98, 25.65], [-3.79, 8.96, 23.84], [1.74, 6.73, 23.84], [-0.1, 3.98, 23.84], [-0.1, 6.07, 21.99], [-0.12, 1.21, 22.03], [1.73, 4.01, 22.04], [-3.84, 8.97, 20.29], [1.8, 6.78, 20.15], [-0.11, 3.98, 20.22], [-0.09, 6.05, 18.57], [-0.02, 1.1, 18.45], [1.62, 4.04, 18.29], [3.58, 6.06, 29.25], [-1.94, 8.09, 29.47], [-0.1, 11.05, 29.22], [-0.1, 8.94, 27.53], [-0.1, 13.79, 27.5], [-1.94, 11.02, 27.54], [3.58, 6.03, 25.65], [-1.95, 8.29, 25.67], [-0.1, 11.02, 25.65], [-0.1, 8.96, 23.84], [-0.1, 13.77, 23.84], [-1.95, 11.02, 23.84], [3.58, 6.04, 22.01], [-1.93, 8.29, 22.0], [-0.11, 11.0, 21.98], [-0.1, 8.96, 20.07], [-0.1, 13.67, 20.2], [-1.98, 11.04, 20.14], [3.63, 6.05, 18.29], [-2.85, 8.88, 17.96], [-0.05, 11.12, 18.52], [-3.79, 6.06, 29.25], [1.74, 8.09, 29.47], [-1.94, 4.01, 29.22], [3.58, 8.94, 27.53], [-1.95, 6.76, 27.5], [1.74, 11.02, 27.54], [-3.79, 6.03, 25.65], [1.74, 8.29, 25.67], [-1.94, 3.98, 25.65], [3.58, 8.96, 23.84], [-1.95, 6.73, 23.84], [1.74, 11.02, 23.84], [-3.77, 6.04, 22.01], [1.73, 8.29, 21.99], [-1.93, 3.99, 22.01], [3.61, 8.93, 20.18], [-1.99, 6.91, 20.11], [1.78, 11.03, 20.14], [-3.8, 6.07, 18.29], [1.74, 8.08, 18.11], [-1.95, 4.05, 18.44]], "largest_force_eV_per_A": 0.072}, "notes_on_the_results": {"warnings": ["The joined cell has rearranged, moving an atom of Si in IrSi by 1.4 Å, and another search could end elsewhere."]}, "run_times": ["structure search with the learned potential PET-MAD and D3 (127 atoms): 247 s on 16 vCPUs (AMD EPYC).", "r²SCAN+rVV10 relaxation of a slab in our DFT code, 3 runs (63 to 127 atoms): 50 to 209 s each on 16 vCPUs (AMD EPYC, Intel Xeon).", "r²SCAN+rVV10 single point of a slab in our DFT code, 3 runs (63 to 127 atoms): 64 to 394 s each on 16 vCPUs (AMD EPYC, Intel Xeon)."]}